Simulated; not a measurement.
{"formula": "Fe10O9F11", "space_group": "Pm", "property": "relaxed structure and formation energy", "method": {"name": "r²SCAN+U (U = 2.5 eV on Fe)", "program": "dft", "known_error": "On oxides and halides with a U in our tests, it missed measured formation enthalpies by 0.03 eV per atom and volumes by 1% on average. Its competing phases and elements may have used any of our builds. Put on one zero, their energies agreed within 0.13 meV per atom in nine of ten, but about one magnetic run in fifty ended in another state."}, "notes": ["A learned potential took the relaxation's first steps, and DFT finished it. No distortion of lower symmetry was looked for, except any that an order of spins or orbitals brings, so the crystal may be unstable against one.", "The hull is built from a list of measured and predicted phases of these elements, in the same method. Most of those were relaxed by a learned potential and then loosely by DFT, which in a few left the potential's cell as it was.", "The energies of the metals with a U, and of O₂, F₂ and Cl₂, each have a shift that is fitted to measured formation enthalpies.", "In our tests on fluorides of Cr and Co, the method favoured the metal's higher valence by about 0.2 eV per metal atom, which bears on the energy above the hull.", "A label such as Fe1 counts that element's sites, in the structure's order.", "The formation energy is relative to Fe's fitted energy, O₂'s fitted energy and F₂'s fitted energy.", "In our tests on five chlorides and bromides, the gap in r²SCAN with a U was up to 1.5 eV too narrow. We have tested no fluoride, whose gap may be several eV too narrow.", "r²SCAN+U can choose the wrong magnetic order, or give one to a crystal that really has none."], "caution": "Some of these results are doubtful; see the notes after them.", "values": {"formation_energy_eV_per_atom": -2.135, "energy_above_hull_meV_per_atom": 25, "band_gap_eV": 1.19, "gap_is_direct": false, "least_direct_gap_eV": 1.23, "density_g_per_cm3": 4.53, "volume_Å3_per_atom": 11.14, "magnetic_order": "ferrimagnetic", "kind_of_order_is_decided_in_this_method": true, "net_moment_μB_per_formula_unit": 1.0, "dimensions_of_bonding": 3, "is_polar": true, "nearest_neighbours_Å": {"Fe–O": 1.85, "Fe–F": 1.99}, "neighbours": {"Fe1": "2 O at 1.95 and 1.98 Å and 4 F at 2.16 Å [FeO₂F₄ octahedron, angles 77 to 104°]", "Fe2, Fe3 and Fe4": "3 O at 1.87 to 1.95 Å and 3 F at 2.03 to 2.21 Å [FeO₃F₃ octahedron, uneven bonds, angles 79 to 109°]", "Fe5": "3 O (1 at 1.91, 1 at 1.93 and 1 at 1.99 Å) and 3 F (1 at 2.03, 1 at 2.04 and 1 at 2.22 Å) [FeO₃F₃ octahedron, uneven bonds, angles 75 to 104°]", "Fe6": "2 O at 1.85 and 1.91 Å and 4 F (1 at 1.99, 2 at 2.03 and 1 at 2.10 Å) [FeO₂F₄ octahedron, uneven bonds, angles 81 to 100°]", "O1, O2 and O6": "3 Fe at 1.85 to 1.99 Å", "O3, O4 and O5": "3 Fe at 1.87 to 1.95 Å", "F1, F3 and F5": "3 Fe at 2.03 to 2.22 Å", "F2 and F6": "3 Fe at 1.99 to 2.16 Å", "F4": "3 Fe (1 at 2.09 and 2 at 2.11 Å)"}, "shortest_distances_of_other_pairs_Å": {"Fe–Fe": 2.83}, "lowest_mixture_of_other_formulas": [{"formula": "Fe2O3", "space_group": "R-3c", "share_of_atoms": 0.5, "formation_energy_eV_per_atom": -1.703, "structure_is_from": "the Materials Project"}, {"formula": "FeF3", "space_group": "R-3c", "share_of_atoms": 0.4, "formation_energy_eV_per_atom": -2.638, "structure_is_from": "the Materials Project"}, {"formula": "FeF2", "space_group": "P4_2/mnm", "share_of_atoms": 0.1, "formation_energy_eV_per_atom": -2.537, "structure_is_from": "the Materials Project"}], "energy_above_that_mixture_meV_per_atom": 25}, "structure": {"cell": {"a": 4.676, "b": 15.258, "c": 4.686, "beta": 91.66}, "sites": [["Fe", "1a", 0, 0, 0], ["Fe", "1b", 0.4441, 0.5, 0.493], ["Fe", "2c", 0.0352, 0.4016, 0.9948], ["Fe", "2c", 0.4537, 0.2985, 0.5113], ["Fe", "2c", 0.5043, 0.0927, 0.4966], ["Fe", "2c", 0.9591, 0.2073, 0.942], ["O", "1a", 0.301, 0, 0.2968], ["O", "1a", 0.701, 0, 0.6933], ["O", "1b", 0.1878, 0.5, 0.7972], ["O", "2c", 0.176, 0.3018, 0.7917], ["O", "2c", 0.299, 0.3987, 0.3008], ["O", "2c", 0.6695, 0.2015, 0.6667], ["F", "1b", 0.7963, 0.5, 0.1951], ["F", "2c", 0.1874, 0.1096, 0.7821], ["F", "2c", 0.2681, 0.201, 0.2768], ["F", "2c", 0.687, 0.4012, 0.699], ["F", "2c", 0.7824, 0.3029, 0.1828], ["F", "2c", 0.7839, 0.1115, 0.1801]], "relaxed_in": "r²SCAN+U (U = 2.5 eV on Fe)", "before_relaxation": {"source": "a calculated one from the Materials Project", "space_group": "Pm", "cell": {"a": 4.764, "b": 15.495, "c": 4.77, "beta": 91.46}, "sites": [["Fe", "1a", 0, 0, 0], ["Fe", "1b", 0.4512, 0.5, 0.4841], ["Fe", "2c", 0.0383, 0.4012, 0.9882], ["Fe", "2c", 0.4609, 0.298, 0.5058], ["Fe", "2c", 0.5046, 0.0934, 0.495], ["Fe", "2c", 0.963, 0.206, 0.9424], ["O", "1a", 0.3046, 0, 0.3011], ["O", "1a", 0.6986, 0, 0.6864], ["O", "1b", 0.1921, 0.5, 0.7972], ["O", "2c", 0.1764, 0.3009, 0.7927], ["O", "2c", 0.3039, 0.3979, 0.3011], ["O", "2c", 0.6681, 0.2007, 0.6655], ["F", "1b", 0.802, 0.5, 0.1873], ["F", "2c", 0.1853, 0.1088, 0.7835], ["F", "2c", 0.2757, 0.2003, 0.278], ["F", "2c", 0.6894, 0.4009, 0.6916], ["F", "2c", 0.7887, 0.3023, 0.1792], ["F", "2c", 0.7906, 0.1115, 0.1797]]}}, "notes_on_the_results": {"notes": ["Through their 2 O and 4 F, Fe1 and Fe6 each share edges with 2 Fe, and corners with 8 Fe (Fe–O/F–Fe 120 to 142°). Through their 3 O and 3 F, Fe2 to Fe5 each share edges with 2 Fe, and corners with 8 Fe (Fe–O/F–Fe 120 to 142°).", "No other structure of this formula was found to lie lower.", "Occupations of the d shells' natural orbitals, out of 1 for each spin, with U = 2.5 eV on Fe: Fe1, majority 1.00 × 2, 0.99 × 2, 0.97 and minority 0.98, 0.14, 0.05 × 3; Fe2, majority 0.99 × 5 and minority 0.24, 0.23, 0.13, 0.12, 0.09; Fe3, majority 1.00, 0.99 × 3, 0.98 and minority 0.24, 0.23, 0.13, 0.12, 0.08; Fe4, majority 1.00, 0.99 × 3, 0.98 and minority 0.27, 0.18, 0.15, 0.10, 0.08. Other sites are left out.", "The electrons with a U may settle in several states, and this is the lowest that a search found in this cell.", "The band gap is indirect, from the zone-boundary point k = (0.5, 0.5, −0.5) to the zone-boundary point k = (0, 0.5, 0). Both edges of the gap belong to the majority spin. The least direct gap within one spin lies at the zone-boundary point k = (0.5, 0.5, 0). Here k is in the reciprocal axes of the conventional cell."]}, "run_times": {"relaxation_and_ground_state": ["The learned potential PET-OMat, first guess at the structure, which DFT may not use (30 atoms): 15 s on 4 vCPUs (AMD EPYC).", "r²SCAN+U single point, 94 runs (spin-polarised): from 26 s (30 atoms, 50 k-points, light settings) to 90 s (60 atoms, 36 k-points, light settings) on 16 vCPUs, summing to 70 min.", "r²SCAN+U single point, 3 runs (30 atoms, light settings): from 38 s to 62 s (both of those: 16 k-points, spin-polarised) on 4 vCPUs (Intel Xeon), summing to 2.5 min.", "r²SCAN+U search for the lowest filling of the orbitals, 2 runs (30 atoms, 9 k-points, spin-polarised, light settings): 62 s to 20 min each on 4 vCPUs (Intel Xeon).", "r²SCAN+U relaxation, 2 runs (30 atoms, spin-polarised): 35 s (30 k-points, 8 steps) and 79 s (50 k-points, 6 steps) on 16 vCPUs.", "r²SCAN+U single point with band energies, 2 runs (30 atoms, 120 k-points, spin-polarised): 99 s (bands at 83 k-points) and 2.0 min (bands at 25 k-points) on 16 vCPUs (Intel Xeon).", "Together these used 22 vCPU-hours."]}}